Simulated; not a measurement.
{"material": "AgMg(110) on Pd₂Si(11−21) (Fe₂P structure)", "family": "metal films on silicides and a germanide", "design": {"metal": "AgMg(110)", "substrate": "Pd2Si(11-21)"}, "interface": "AgMg(110) on Pd₂Si(11−21) (Fe₂P structure)", "metal_structure": "caesium chloride", "model": "A clean film on a clean face, at 0 K. It is strained to a common cell with at least six of its atoms to a layer, and never to a smaller one or a multiple of that, even where the two lattices match, so it usually meets the face at many different sites. The work of adhesion is the work to part them, or twice the metal's surface energy if that is less. The contact angle follows from it by the Young–Dupré equation.", "method": "r²SCAN+rVV10 with PAW at 450 eV, in the DFT code. The learned potential PET-MAD searched for the face's reconstruction and the film's placing, and DFT relaxed the lowest that it found, with the ceramic's lower half held and the film's outer layers rigid. There is no dipole correction. Each material's crystal and surface energy, and an insulator's band edges, were calculated once beforehand, and aren't among this design's timed runs.", "check_against_measurements": {"summary": "No measurement of wetting was found for these crystals, so the values are unchecked. On insulating oxides and halides, the same method's changes were 0.73 J/m² off, against 0.84 for predicting none.", "properties": {}}, "warnings": ["The film is perfectly ordered, and none of its elements is let gather at a face. Its contact angle is only formal."], "work_of_adhesion_J_per_m2": 2.18, "work_to_part_J_per_m2": 2.34, "work_to_part_before_sides_relax_J_per_m2": 2.45, "work_to_part_by_PET_MAD_J_per_m2": 2.02, "given_back_as_sides_relax_J_per_m2": {"film": 0.06, "ceramic": 0.06}, "contact_angle_degrees": 0, "metal_surface_energy_J_per_m2": 1.09, "ceramic_surface_energy_mean_of_both_faces_J_per_m2": 1.76, "first_layer_above_highest_ceramic_atom_angstrom": 2.09, "first_layer_to_nearest_ceramic_atom": {"Ag–Si": {"least_angstrom": 2.52, "mean_angstrom": 2.92, "film_atoms": 7, "film_atoms_near_the_least": 3, "near_means_within_angstrom": 0.35}, "Ag–Pd": {"least_angstrom": 2.75, "mean_angstrom": 2.91, "film_atoms": 7, "film_atoms_near_the_least": 6, "near_means_within_angstrom": 0.35}, "Mg–Si": {"least_angstrom": 2.78, "mean_angstrom": 2.99, "film_atoms": 7, "film_atoms_near_the_least": 6, "near_means_within_angstrom": 0.35}, "Mg–Pd": {"least_angstrom": 2.57, "mean_angstrom": 2.67, "film_atoms": 7, "film_atoms_near_the_least": 6, "near_means_within_angstrom": 0.35}}, "in_the_top_angstrom_of_a_cell_of_the_bare_face": "3 Si and 6 Pd", "area_angstrom2": 106.2, "film_principal_strains": [0.0578, -0.0613], "angle_as_laid_between_film_shortest_in_plane_bond_and_face_shortest_repeat_degrees": 10.8, "k_mesh": [3, 2, 1], "crystals": ["Pd₂Si is indexed in P-62m, with a = 6.460 Å, c = 3.479 Å, as DFT relaxed it. It started from the Crystallography Open Database's entry 9017376, which PET-MAD relaxed first.", "AgMg is indexed in Pm-3m, with a = 3.288 Å, as DFT relaxed it. It started from the Crystallography Open Database's entry 1509456, which PET-MAD relaxed first."], "structure_relaxed_by_PET_MAD": {"cell_angstrom": [[-6.143, -7.239, 0.0], [8.532, -7.239, 0.0], [0.0, 0.0, 28.144]], "elements": ["Si", "Si", "Pd", "Pd", "Pd", "Pd", "Pd", "Pd", "Pd", "Pd", "Pd", "Pd", "Pd", "Pd", "Si", "Si", "Si", "Si", "Si", "Si", "Pd", "Pd", "Pd", "Pd", "Pd", "Pd", "Pd", "Pd", "Pd", "Pd", "Pd", "Pd", "Si", "Si", "Si", "Si", "Si", "Si", "Pd", "Pd", "Pd", "Pd", "Pd", "Pd", "Pd", "Pd", "Pd", "Pd", "Pd", "Pd", "Si", "Si", "Si", "Si", "Si", "Si", "Pd", "Pd", "Pd", "Pd", "Pd", "Pd", "Pd", "Pd", "Pd", "Pd", "Pd", "Pd", "Si", "Si", "Si", "Si", "Mg", "Mg", "Mg", "Mg", "Mg", "Mg", "Mg", "Ag", "Ag", "Ag", "Ag", "Ag", "Ag", "Ag", "Mg", "Mg", "Mg", "Mg", "Mg", "Mg", "Mg", "Ag", "Ag", "Ag", "Ag", "Ag", "Ag", "Ag", "Mg", "Mg", "Mg", "Mg", "Mg", "Mg", "Mg", "Ag", "Ag", "Ag", "Ag", "Ag", "Ag", "Ag", "Mg", "Mg", "Mg", "Mg", "Mg", "Mg", "Mg", "Ag", "Ag", "Ag", "Ag", "Ag", "Ag", "Ag"], "positions_angstrom": [[-1.521, -1.811, 5.525], [-0.327, -9.05, 5.525], [-0.013, -0.024, 5.5], [1.182, -7.264, 5.5], [4.132, -12.404, 5.972], [2.937, -5.165, 5.972], [4.693, -9.538, 5.963], [-2.645, -9.538, 5.963], [-1.629, -4.176, 5.966], [-0.435, -11.416, 5.966], [-1.396, -6.992, 6.527], [5.941, -6.992, 6.527], [1.877, -9.752, 6.533], [0.682, -2.513, 6.533], [0.464, -5.203, 6.469], [1.658, -12.442, 6.469], [3.345, -7.63, 6.421], [-3.992, -7.63, 6.421], [-3.29, -3.886, 7.716], [4.047, -3.886, 7.716], [-1.73, -2.042, 7.933], [-0.535, -9.281, 7.933], [2.422, -14.372, 8.315], [1.227, -7.132, 8.315], [2.915, -11.584, 8.343], [1.72, -4.345, 8.343], [-3.389, -6.259, 8.31], [3.948, -6.259, 8.31], [-1.059, -4.653, 8.727], [0.136, -11.892, 8.727], [4.114, -9.042, 8.727], [-3.224, -9.042, 8.727], [6.058, -7.273, 8.978], [-1.279, -7.273, 8.978], [0.37, -2.446, 8.978], [1.565, -9.686, 8.978], [-5.006, -5.869, 10.148], [2.34, -5.847, 10.156], [-3.428, -4.019, 10.287], [3.936, -3.973, 10.19], [-1.493, -2.028, 10.708], [-0.425, -9.133, 10.812], [0.043, -6.35, 10.786], [7.36, -6.414, 10.772], [2.266, -8.225, 10.715], [1.112, -0.984, 10.734], [2.292, -11.062, 11.055], [1.177, -3.81, 11.095], [-2.711, -6.679, 11.04], [4.57, -6.608, 10.986], [4.481, -9.16, 11.254], [-2.858, -9.155, 11.34], [-1.321, -4.438, 11.41], [-0.139, -11.652, 11.404], [-0.363, -0.626, 12.72], [0.735, -7.852, 12.692], [-4.887, -5.989, 12.694], [2.423, -6.022, 12.732], [5.11, -10.884, 13.253], [3.96, -3.676, 13.004], [5.811, -8.109, 12.974], [-1.593, -8.146, 13.431], [-0.681, -2.941, 13.253], [0.534, -10.166, 13.301], [3.043, -8.788, 13.305], [-4.337, -8.799, 13.384], [-0.204, -5.687, 13.525], [0.982, -12.95, 13.43], [2.696, -11.152, 13.512], [1.55, -3.928, 13.582], [-2.608, -5.959, 13.446], [4.722, -6.014, 13.431], [-0.856, -15.981, 15.425], [0.606, -11.652, 15.69], [4.453, -21.823, 15.369], [2.702, -16.723, 15.668], [3.972, -12.61, 15.526], [5.931, -17.742, 15.567], [1.244, -21.044, 15.818], [0.442, -18.455, 15.667], [1.514, -14.282, 15.807], [-3.294, -17.249, 15.855], [3.506, -19.342, 15.958], [5.023, -15.137, 15.853], [-1.658, -13.229, 15.942], [8.34, -16.315, 15.844], [-1.424, -17.838, 17.973], [-0.005, -13.718, 18.1], [1.37, -9.572, 18.108], [1.854, -18.865, 18.1], [3.268, -14.734, 18.028], [5.205, -19.902, 18.08], [6.639, -15.759, 18.079], [0.89, -16.296, 17.857], [2.38, -12.142, 17.934], [-2.406, -15.27, 17.903], [4.28, -17.31, 17.994], [5.603, -13.172, 17.954], [7.529, -18.363, 17.988], [2.911, -21.461, 17.987], [-0.724, -15.768, 20.319], [0.689, -11.631, 20.319], [4.493, -21.973, 20.319], [2.591, -16.802, 20.319], [4.005, -12.665, 20.319], [5.906, -17.836, 20.319], [1.177, -20.939, 20.319], [0.226, -18.353, 20.319], [1.64, -14.217, 20.319], [-3.089, -17.319, 20.319], [3.542, -19.388, 20.319], [4.955, -15.251, 20.319], [-1.675, -13.182, 20.319], [8.271, -16.285, 20.319], [-1.431, -17.836, 22.644], [-0.017, -13.7, 22.644], [1.396, -9.563, 22.644], [1.884, -18.87, 22.644], [3.298, -14.734, 22.644], [5.199, -19.905, 22.644], [6.613, -15.768, 22.644], [0.933, -16.285, 22.644], [2.347, -12.148, 22.644], [-2.382, -15.251, 22.644], [4.249, -17.319, 22.644], [5.662, -13.182, 22.644], [7.564, -18.353, 22.644], [2.835, -21.456, 22.644]]}, "structure_relaxed_by_DFT": {"cell_angstrom": [[-6.143, -7.239, 0.0], [8.532, -7.239, 0.0], [0.0, 0.0, 28.144]], "elements": ["Si", "Si", "Pd", "Pd", "Pd", "Pd", "Pd", "Pd", "Pd", "Pd", "Pd", "Pd", "Pd", "Pd", "Si", "Si", "Si", "Si", "Si", "Si", "Pd", "Pd", "Pd", "Pd", "Pd", "Pd", "Pd", "Pd", "Pd", "Pd", "Pd", "Pd", "Si", "Si", "Si", "Si", "Si", "Si", "Pd", "Pd", "Pd", "Pd", "Pd", "Pd", "Pd", "Pd", "Pd", "Pd", "Pd", "Pd", "Si", "Si", "Si", "Si", "Si", "Si", "Pd", "Pd", "Pd", "Pd", "Pd", "Pd", "Pd", "Pd", "Pd", "Pd", "Pd", "Pd", "Si", "Si", "Si", "Si", "Mg", "Mg", "Mg", "Mg", "Mg", "Mg", "Mg", "Ag", "Ag", "Ag", "Ag", "Ag", "Ag", "Ag", "Mg", "Mg", "Mg", "Mg", "Mg", "Mg", "Mg", "Ag", "Ag", "Ag", "Ag", "Ag", "Ag", "Ag", "Mg", "Mg", "Mg", "Mg", "Mg", "Mg", "Mg", "Ag", "Ag", "Ag", "Ag", "Ag", "Ag", "Ag", "Mg", "Mg", "Mg", "Mg", "Mg", "Mg", "Mg", "Ag", "Ag", "Ag", "Ag", "Ag", "Ag", "Ag"], "positions_angstrom": [[-1.521, -1.811, 5.525], [-0.327, -9.05, 5.525], [-0.013, -0.024, 5.5], [1.182, -7.264, 5.5], [4.132, -12.404, 5.972], [2.937, -5.165, 5.972], [4.693, -9.538, 5.963], [-2.645, -9.538, 5.963], [-1.629, -4.176, 5.966], [-0.435, -11.416, 5.966], [-1.396, -6.992, 6.527], [5.941, -6.992, 6.527], [1.877, -9.752, 6.533], [0.682, -2.513, 6.533], [0.464, -5.203, 6.469], [1.658, -12.442, 6.469], [3.345, -7.63, 6.421], [-3.992, -7.63, 6.421], [-3.29, -3.886, 7.716], [4.047, -3.886, 7.716], [-1.73, -2.042, 7.933], [-0.535, -9.281, 7.933], [2.422, -14.372, 8.315], [1.227, -7.132, 8.315], [2.915, -11.584, 8.343], [1.72, -4.345, 8.343], [-3.389, -6.259, 8.31], [3.948, -6.259, 8.31], [-1.059, -4.653, 8.727], [0.136, -11.892, 8.727], [4.114, -9.042, 8.727], [-3.224, -9.042, 8.727], [6.058, -7.273, 8.978], [-1.279, -7.273, 8.978], [0.37, -2.446, 8.978], [1.565, -9.686, 8.978], [-5.006, -5.873, 10.135], [2.328, -5.852, 10.128], [-3.418, -4.018, 10.252], [3.933, -3.986, 10.197], [-1.472, -2.041, 10.705], [-0.448, -9.116, 10.807], [0.037, -6.332, 10.775], [7.37, -6.401, 10.756], [2.256, -8.227, 10.713], [1.114, -0.972, 10.721], [2.309, -11.056, 11.041], [1.166, -3.792, 11.091], [-2.706, -6.688, 11.036], [4.582, -6.648, 10.94], [4.462, -9.18, 11.234], [-2.868, -9.174, 11.32], [-1.325, -4.432, 11.386], [-0.124, -11.646, 11.356], [-0.357, -0.65, 12.691], [0.736, -7.848, 12.672], [-4.898, -6.002, 12.662], [2.412, -5.998, 12.625], [5.096, -10.875, 13.183], [3.999, -3.683, 13.017], [5.805, -8.122, 12.946], [-1.62, -8.127, 13.335], [-0.684, -2.962, 13.236], [0.56, -10.17, 13.216], [3.032, -8.78, 13.286], [-4.339, -8.843, 13.334], [-0.193, -5.698, 13.514], [0.961, -12.965, 13.384], [2.687, -11.163, 13.482], [1.565, -3.942, 13.565], [-2.608, -5.929, 13.418], [4.71, -6.02, 13.307], [-0.836, -15.987, 15.389], [0.623, -11.632, 15.608], [4.447, -21.82, 15.335], [2.704, -16.739, 15.619], [3.976, -12.582, 15.493], [5.893, -17.717, 15.568], [1.226, -21.054, 15.763], [0.426, -18.464, 15.603], [1.547, -14.285, 15.731], [-3.264, -17.244, 15.803], [3.48, -19.35, 15.912], [4.991, -15.102, 15.771], [-1.631, -13.229, 15.814], [8.327, -16.311, 15.711], [-1.422, -17.838, 17.907], [-0.007, -13.73, 18.004], [1.354, -9.55, 18.008], [1.84, -18.86, 18.031], [3.266, -14.72, 17.944], [5.223, -19.897, 17.979], [6.636, -15.778, 17.986], [0.897, -16.299, 17.784], [2.349, -12.122, 17.872], [-2.404, -15.265, 17.806], [4.265, -17.313, 17.932], [5.62, -13.171, 17.901], [7.562, -18.377, 17.901], [2.907, -21.451, 17.911], [-0.73, -15.767, 20.23], [0.684, -11.63, 20.23], [4.487, -21.972, 20.23], [2.586, -16.801, 20.23], [3.999, -12.665, 20.23], [5.901, -17.836, 20.23], [1.172, -20.938, 20.23], [0.221, -18.353, 20.23], [1.635, -14.216, 20.23], [-3.094, -17.319, 20.23], [3.536, -19.387, 20.23], [4.95, -15.25, 20.23], [-1.68, -13.182, 20.23], [8.265, -16.284, 20.23], [-1.437, -17.836, 22.554], [-0.023, -13.699, 22.554], [1.391, -9.562, 22.554], [1.879, -18.87, 22.554], [3.292, -14.733, 22.554], [5.194, -19.904, 22.554], [6.608, -15.767, 22.554], [0.928, -16.284, 22.554], [2.342, -12.148, 22.554], [-2.387, -15.25, 22.554], [4.243, -17.318, 22.554], [5.657, -13.182, 22.554], [7.558, -18.353, 22.554], [2.829, -21.455, 22.554]]}, "work_of_adhesion_is_capped": "The calculated work to part is larger than the metal's own work of cohesion, so the work of adhesion is the latter. The work to part is the interface's, and a margin of under about 0.1 J/m² doesn't settle which would break first.", "run_times": ["search of a film's placings with PET-MAD (128 atoms): 89 s on 16 vCPUs (AMD EPYC).", "r²SCAN+rVV10 relaxation of a slab, 5 runs (56 to 128 atoms): 45 to 285 s each on 16 vCPUs (AMD EPYC)."]}